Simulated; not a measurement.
{"formula": "K3MnCl5", "space_group": "I4/mcm", "property": "band gap", "method": {"name": "HSE06, without phonons or spin–orbit coupling", "program": "dft"}, "notes": ["Excitations within a partly filled d shell can absorb light far below this gap.", "Coordinates of k are in the reciprocal axes of the conventional cell.", "The remaining notes are on the crystal's structure and ground state.", "r²SCAN+U+rVV10 can choose the wrong magnetic order, or give one to a crystal that really has none."], "values": {"band_gap_eV": 5.66, "gap_type": "indirect", "valence_top_at": "zone-boundary point k = (0, 0, 1)", "conduction_bottom_at": "Γ", "least_direct_gap_eV": 5.7, "least_direct_gap_at": "Γ", "sizes_of_the_largest_moments_within_atomic_spheres_μB": {"Mn": 4.3}}, "structure": {"cell": {"a": 8.268, "c": 14.337}, "sites": [["K", "4a", 0, 0, 0.25], ["K", "8h", 0.1567, 0.6567, 0], ["Mn", "4b", 0, 0.5, 0.25], ["Cl", "4c", 0, 0, 0], ["Cl", "16l", 0.1561, 0.6561, 0.3524]], "relaxed_in": "r²SCAN+U+rVV10 (U = 1.7 eV on Mn)", "starting_structure": "a calculated one from the Alexandria database"}, "ground_state": {"method": "r²SCAN+U+rVV10", "program": "dft", "energy_above_hull_meV_per_atom": 40, "band_gap_eV": 4.86, "magnetic_order": "antiferromagnetic"}, "notes_on_the_results": {"on_the_method": {"known_error": "We have no test on such salts of divalent manganese, and in our tests on ten ionic halides without moments, to which it gave 4 to 6 eV, HSE06 was 1.1 to 2.6 eV narrower than the measured band gap."}}, "run_times": {"this_property": ["HSE06 single point with band energies (18 atoms, 16 k-points, bands at 6 k-points, spin-polarised): 1.8 min on 16 vCPUs (Intel Xeon)."]}}